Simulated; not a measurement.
{"formula": "Ca2Zn4Al3", "space_group": "Cmce", "property": "optical response and colour of a metal", "method": {"name": "r²SCAN", "program": "dft", "known_error": "In our tests on 21 metals, its reflectance near 633 nm missed the measured one by 4 percentage points in the median, but by 19 to 28 in copper, TiN and AuAl₂, and in an earlier test by 38 in VN."}, "notes": ["The spectrum is that of independent particles, without local fields or spin–orbit coupling. The free electrons' damping isn't calculated, but taken as 0.1 eV. The transitions between bands are smeared by 0.1 eV, and their lifetimes, which would smooth peaks and dips, are left out.", "A reflectance is a flat surface's at normal incidence, and the colour is that of its mirror reflection in daylight. They and ε are means over polarisations. The film is free-standing and has that mean ε, and the sunlight is AM1.5G. The sphere is far smaller than the wavelength, and a value for a range is a mean over photon energy.", "The lowest plasmon is taken as the first energy at which ε₁ rises through zero with an ε₂ under 2, or under 5 if that zero is sharp. The strongest peak of energy loss can lie far higher. Over 8 eV ε₁ often grazes zero, so the plasmon can be many eV wide, and another zero could have counted. Its energy hasn't been tested against measurement."], "values": {"unscreened_plasma_energy_of_free_electrons_eV": 4.26, "least_unscreened_plasma_energy_over_polarisations_eV": 3.4, "polarisation_of_plasmon_and_onset": "along a", "lowest_plasmon_eV": 12.8, "interband_onset_eV": null, "reflectance_percent": {"450 nm": 66, "550 nm": 70, "633 nm": 71, "650 nm": 71}, "permittivity_at_633_nm": {"ε1": -15, "ε2": 21}, "interband_ε2": {"0.5 eV": 125, "0.75 eV": 79, "1 eV": 56, "1.25 eV": 44, "1.5 eV": 30, "2 eV": 20, "3 eV": 11, "5 eV": 4.6}, "plasmonic_quality_−ε1/ε2_at_633_nm": 0.71, "colour_CIELAB": {"L*": 87, "a*": 0, "b*": 3, "C*": 3}, "sunlight_absorbed_by_an_opaque_piece_percent": 27, "daylight_through_a_10_nm_film_percent": 22, "width_of_hyperbolic_range_eV": 0.0, "absorption_of_a_small_sphere_in_water_um2_per_um3": {"400 to 700 nm": 15, "700 to 1350 nm": 3.0}, "mean_interband_ε2_from_800_to_2500_nm": 61}, "structure": {"cell": {"a": 5.719, "b": 15.813, "c": 7.562}, "sites": [["Ca", "8f", 0, 0.101, 0.3953], ["Zn", "8e", 0.25, 0.4294, 0.25], ["Zn", "8f", 0, 0.17, 0.0101], ["Al", "4a", 0, 0, 0], ["Al", "8e", 0.25, 0.2646, 0.25]], "relaxed_in": "r²SCAN", "starting_structure": "a calculated one from the Alexandria database"}, "ground_state": {"method": "r²SCAN", "program": "dft", "energy_above_hull_meV_per_atom": 95, "magnetic_order": "none"}, "notes_on_the_results": {"notes": ["The free electrons' plasma energy is 4.26 eV (4.9 along a, 3.4 along b and 4.3 along c). The plasmon is given for light polarised along a, where the crystal conducts best. With the transitions between bands, the lowest plasmon lies at 12.80 eV, where that polarisation's ε₁ rises through zero and ε₂, with the free electrons' part, is 0.34.", "For light polarised along a, the ε₂ of the transitions between bands is already over 1 at 0.3 eV, the lowest energy that is looked at, so no onset is given. A clear window, in which it stays under 1 just above the plasmon, is looked for only where the plasmon lies under 5 eV.", "At 633 nm, by axis, ε is −18 + 16i along a, −9.8 + 26i along b and −16 + 21i along c. Depending on the polarisation, it reflects 76% along a, 65% along b and 72% along c, a contrast of 11 points.", "The absorption of a small sphere of it in water has no strong, clear peak between 0.5 and 5 eV, but rises to 107 μm² per μm³ by 5 eV. The sphere's plasmon needs ε₁ near −3.5 and a small ε₂."]}, "run_times": {"this_property": ["r²SCAN single point with independent-particle optics (18 atoms, 200 k-points, 100-point k-mesh for the optics, 198 bands, k·p interpolation between the k-points): 72 s on 16 vCPUs (Intel Xeon)."]}}